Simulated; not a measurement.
{"fragment": "cymene", "formula": "C10H14", "abbreviations": {"cymene": "p-cymene, C10H14"}, "face": "Ru(10-11)", "about": "Part of a network of reactions for the thermal atomic layer deposition of Ru on itself. The slab was cut from the crystal at rev-vdW-DF2's lattice (a = 2.711, c = 4.276 Å), and is 6.5 Å thick, with its lowest 50% of atoms held. In rev-vdW-DF2 its surface energy is 10% above that of the lowest face that was tried, (0001). In rev-vdW-DF2's tests of this slab with Cl, CO and an adatom, a finer k-mesh than the energies' moved an energy of adsorption by up to 0.02 eV (1.0%), a wider cell (where the site was the same) by 0.008 eV (0.4%), and more held layers by 0.09 eV (4.8%), where the percentages are of those energies' mean size.", "method": "Plane-wave PAW DFT. rev-vdW-DF2 made the structures and vibrations, from starts that learned potentials proposed, and r²SCAN+rVV10, optB88-vdW and RPBE are single points on those structures. optB88-vdW is close kin to rev-vdW-DF2, so their agreement shows little, and RPBE has no dispersion, so it binds large fragments too weakly. A star marks what is adsorbed. Each fragment is alone in its cell on a clean face, where a film that grows is crowded and rough. Energies are electronic, with no zero-point energy unless they say so. The slab is Ru96, with its lowest 48 atoms held, in a cell of 1.59 nm² by 25 Å, with a dipole correction. Its k-mesh is 2×2 shifted for structures and 2×2 shifted for energies, which are extrapolated from a Gaussian smearing of 0.2 eV. Each energy had a search for lower electronic states. rev-vdW-DF2's also tested for a magnet, and the other methods have spin only where it found one. Free molecules and solids were relaxed in rev-vdW-DF2 too, in cells and meshes of their own, and each method has one cutoff for them and the slab. Atoms count as bonded within 1.22 times the sum of their covalent radii plus 0.1 Å, and hollows of different stacking aren't told apart. Wavenumbers are with the slab held still, so by the reduced mass the stretch of a bond to one of its atoms is too low, by up to about half where that atom is much the lighter.", "search": "The learned potential PET-MAD relaxed 112 starts, which were made by docking it at random sites. It then tried 96 changes to the lowest. Another learned potential relaxed 144 more starts. DFT relaxed 4 of the proposed structures.", "known_errors": ["Against 9 binding energies of H, O and small molecules on Ru, Rh and Ir, derived from measurements, the mean absolute error was 0.33 eV (29% of the mean size) in rev-vdW-DF2, 0.49 (43%) in r²SCAN+rVV10, 0.33 (29%) in optB88-vdW and 0.29 (25%) in RPBE. In rev-vdW-DF2, all of them were too strong. RPBE's error is mostly that of NH₃ and two alkanes, which it binds too weakly or not at all. In rev-vdW-DF2, 7 differences between them of over 0.2 eV (0.61 on average) were 25% off, and 100% had the right sign. So rev-vdW-DF2 missed our pass mark (0.2 eV and 25%, with differences under 50% off and 85% right in sign). Trends between faces are barely tested. No measured case had a halogen, a precursor or a large ligand, or was on Mo or a compound.", "A random 75 early fragments were searched again, about three times as hard and from another seed. In rev-vdW-DF2 that found a state over 0.1 eV lower (3% of a mean formation energy) in 6 of them, by at most 0.8 eV. The larger ones among them had had about 50 to 65 starts on PET-MAD, where later ones have 112."], "first_starts_that_became_something_else_on_PET-MAD": {"cyclo[C(CH(CH3)2)CHCC(CH3)CHCH]* + H*": 11, "cyclo[C(CH(CH3)2)CCHC(CH3)CHCH]* + H*": 9, "[CH3][C]1[CH][CH]2[C]([CH]([CH3])[CH3])[CH][CH]12*": 1}, "adsorption_energy_eV": {"reaction": "cymene(g) → cymene*", "rev-vdW-DF2": -2.98, "r²SCAN+rVV10": -3.46, "optB88-vdW": -2.82, "RPBE": -0.57, "range": "2.89 eV, 118% of their mean size (0.64 eV without RPBE)", "signs": "agree"}, "formation_energy_eV": {"reaction": "10 CH4(g) → cymene* + 13 H2(g)", "rev-vdW-DF2": 5.63, "r²SCAN+rVV10": 6.39, "optB88-vdW": 5.72, "RPBE": 9.43, "range": "3.80 eV, 56% of their mean size (0.76 eV without RPBE)", "signs": "agree"}, "desorption": {"about": "Whole, by detailed balance with an ideal gas, assuming that every collision sticks with no barrier, on 15 sites a nm². It may react sooner. The adsorbate's atoms vibrate harmonically on a rigid slab, with imaginary modes and those under 50 cm⁻¹ raised to that, which understates the entropy of what is loosely bound.", "°C": [200, 300, 400], "rev-vdW-DF2_zero_point_change_on_adsorbing_eV": -0.09, "free_energy_of_adsorption_at_10_Pa_eV": {"rev-vdW-DF2": [-1.55, -1.24, -0.93], "r²SCAN+rVV10": [-2.03, -1.71, -1.4], "optB88-vdW": [-1.38, -1.07, -0.76]}, "log10_rate_constant_per_s": {"rev-vdW-DF2": [-12.6, -7.1, -3.2], "r²SCAN+rVV10": [-17.7, -11.3, -6.7], "optB88-vdW": [-10.9, -5.6, -1.9], "range": [6.8, 5.7, 4.8]}, "unbound_at_this_structure_or_too_weakly_bound_for_a_rate_in": ["RPBE"]}, "in_rev-vdW-DF2": {"bonded": "C to 1 Ru (×6)", "bonds_to_the_slab_Å": {"C5–Ru(s)": [2.16], "C6–Ru(s)": [2.39], "C8–Ru(s)": [2.19], "C10–Ru(s)": [2.23], "C21–Ru(s)": [2.21], "C23–Ru(s)": [2.28]}, "own_bonds_Å": {"C1–C5": 1.5, "C5–C6": 1.44, "C6–C8": 1.46, "C8–C10": 1.48, "C10–C11": 1.53, "C11–C13": 1.52, "C11–C17": 1.54, "C10–C21": 1.44, "C5–C23": 1.43, "C21–C23": 1.46}, "bader_charge_e": -0.34, "bader_charges_e": {"C1": 0.01, "C5": -0.07, "C6": -0.13, "C8": -0.12, "C10": -0.09, "C11": 0.08, "C13": 0.02, "C17": 0.02, "C21": -0.12, "C23": -0.11}, "work_function_eV": {"clean": 5.2, "with_it": 4.28}, "d_band_centre_of_the_bonded_atoms_when_clean_eV": -1.37, "largest_move_of_a_slab_atom_Å": 0.16, "wavenumbers_cm-1": "42 65 76 106 123 165 191 209 224 241 266 283 301 330 367 408 434 452 499 545 559 634 667 736 773 799 830 847 861 894 927 934 958 988 1003 1027 1071 1089 1096 1149 1166 1229 1261 1267 1293 1321 1330 1348 1356 1367 1379 1396 1415 1427 1434 1439 1443 1447 2714 2785 2790 2927 2936 2956 2964 2989 3002 3005 3013 3018 3025 3052", "poses_and_their_eV_above_it_on_the_structures_mesh": [["C to 1 Ru (×6)", 0.0], ["C to 1 Ru (×5); C to 2 Ru", 0.1], ["C to 1 Ru (×4); C to 2 Ru; C to 3 Ru", 0.12]], "structure_Å": "C1 0.00 0.00 2.84; H2 -0.98 -0.22 2.36; H3 -0.21 0.14 3.91; H4 0.66 -0.87 2.72; C5 0.63 1.23 2.25; C6 -0.15 2.41 1.98; H7 -1.23 2.35 2.15; C8 0.45 3.74 1.90; H9 -0.19 4.56 2.25; C10 1.90 3.88 2.15; C11 2.33 5.13 2.91; H12 1.92 6.00 2.35; C13 3.84 5.31 3.04; H14 4.28 4.59 3.74; H15 4.08 6.32 3.38; H16 4.38 5.13 2.08; C17 1.70 5.14 4.31; H18 2.04 4.27 4.89; H19 0.60 5.11 4.27; H20 1.99 6.06 4.85; C21 2.69 2.68 2.14; H22 3.70 2.71 2.55; C23 2.04 1.37 2.08; H24 2.67 0.50 2.32; Ru(s) 0.90 1.34 0.12; Ru(s) 0.08 3.93 -0.25; Ru(s) 2.71 3.54 0.10"}, "run_times": ["a search for a fragment's poses with the learned potential PET-MAD (120 atoms): 666 s on 16 vCPUs (AMD EPYC).", "relaxations with a learned potential, and not DFT (120 atoms): 30 s on one shared H100.", "rev-vdW-DF2 relaxation of a slab, 5 runs (96 to 120 atoms): 107 to 939 s each on 16 vCPUs (AMD EPYC, Intel Xeon).", "rev-vdW-DF2 single point on a slab, with a search for lower electronic states, 4 runs (96 to 120 atoms): 45 to 992 s each on 16 vCPUs (AMD EPYC, Intel Xeon).", "r²SCAN+rVV10 single point on a slab, with a search for lower electronic states, 2 runs (96 to 120 atoms): 287 to 422 s each on 16 vCPUs (AMD EPYC, Intel Xeon).", "optB88-vdW single point on a slab, with a search for lower electronic states, 2 runs (96 to 120 atoms): 58 to 183 s each on 16 vCPUs (AMD EPYC, Intel Xeon).", "RPBE single point on a slab, with a search for lower electronic states, 2 runs (96 to 120 atoms): 39 to 69 s each on 16 vCPUs (AMD EPYC, Intel Xeon).", "rev-vdW-DF2 force constants of an adsorbate by finite differences in the DFT code, 4 runs (120 atoms): 1,614 to 2,563 s each on 16 vCPUs (AMD EPYC, Intel Xeon)."]}